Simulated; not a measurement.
{"formula": "BaIn2F8", "space_group": "C2/m", "property": "spin–orbit splittings at the band edges", "method": {"name": "r²SCAN with spin–orbit coupling", "program": "dft", "known_error": "In our tests on 11 semiconductors with no atom heavier than tellurium, r²SCAN's split-off energies were typically 5% under the measured ones (in Carrier and Wei, arXiv:cond-mat/0403409), while its gaps are usually too narrow, and its spin splittings have had only one test against measurement (Sakano et al., arXiv:1205.3005)."}, "notes": ["The bands, and so the gap, were made self-consistent with spin–orbit coupling, with no atom moved.", "The crystal has an inversion, which with time reversal keeps every level twofold, so no band's spins are split.", "Coordinates of k are in the reciprocal axes of the conventional cell.", "The remaining notes are on the crystal's structure and ground state.", "The gap of a halide in r²SCAN is typically 25 to 35% too narrow, by our tests."], "structure": {"cell": {"a": 6.734, "b": 10.263, "c": 4.159, "beta": 98.75}, "sites": [["Ba", "2a", 0, 0, 0], ["In", "4h", 0, 0.3256, 0.5], ["F", "4g", 0, 0.2648, 0], ["F", "4i", 0.3978, 0, 0.2272], ["F", "8j", 0.1882, 0.1415, 0.5608]], "relaxed_in": "r²SCAN", "starting_structure": "a calculated one, made by putting other elements into a structure from the Materials Project or the Crystallography Open Database and relaxing it with the learned potential PET-OMat"}, "values": {"r²SCAN_gap_without_the_coupling_eV": 4.73, "r²SCAN_gap_with_the_coupling_eV": 4.74, "valence_top_at": "near k = (0.31, 0, 0.21)", "conduction_bottom_at": "Γ", "valence_spin_splitting_meV": 0, "valence_spin_splitting_coefficient_α_eV_Å": 0, "conduction_spin_splitting_meV": 0, "conduction_spin_splitting_coefficient_α_eV_Å": 0}, "ground_state": {"method": "r²SCAN", "program": "dft", "energy_above_hull_meV_per_atom": 0, "magnetic_order": "none"}, "notes_on_the_results": {"notes": ["Without the coupling, neither edge is a threefold level that lies clear of the other bands, so no split-off energy is given."]}, "run_times": {"this_property": ["r²SCAN+SOC single point with band energies (11 atoms, 72 k-points, with a search for the band edges over many further k-points): 11 s on 16 vCPUs (AMD EPYC)."]}}